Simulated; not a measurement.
{"formula": "Y6PtAu5", "space_group": "Immm", "property": "Bader charges", "method": {"name": "r²SCAN, with Bader's analysis of the density", "program": "our DFT code", "known_error": "In our tests on over 100 crystals, our DFT code's and VASP's mean charges of an element differed by 0.01 e in the median, and by about 0.3 e at most, in perchlorates, where our DFT code's match a calculation with all the electrons."}, "notes": ["A Bader charge is not an oxidation state: in a salt it's usually smaller, and in an alloy it also counts how the atoms share the space.", "Our own script averages the atoms' charges, and gives any maximum of the density on a bond between two like atoms of a non-metal or metalloid to those atoms.", "Electrons between the atoms, as in an electride, count as an atom's unless the density has a maximum there.", "The values leave out spin–orbit coupling."], "structure": {"cell": {"a": 5.042, "b": 7.153, "c": 15.112}, "sites": [["Y", "4g", 0, 0.2432, 0], ["Y", "8l", 0, 0.2537, 0.3363], ["Pt", "2b", 0, 0.5, 0.5], ["Au", "2c", 0.5, 0.5, 0], ["Au", "4i", 0, 0, 0.1727], ["Au", "4j", 0.5, 0, 0.3347]], "relaxed_in": "r²SCAN", "starting_structure": "a calculated one from the Alexandria database"}, "values": {"mean_charges_e": {"Y": 1.74, "Pt": -2.05, "Au": -1.67}, "mean_basin_volumes_Å3": {"Y": 15.4, "Pt": 30.9, "Au": 29.9}}, "ground_state": {"method": "r²SCAN", "program": "our DFT code", "energy_above_hull_meV_per_atom": 49, "magnetic_order": "none"}, "run_times": {"this_property": ["Our DFT code, r²SCAN single point with Bader charges (12 atoms, 320 k-points): 12 s on 16 vCPUs (AMD EPYC)."]}}